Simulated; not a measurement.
{"material": "amorphous Si₄₈B₁₈Zn₁₈K₁₆ oxide", "nominal_atomic_percent": {"B": 7.23, "K": 6.43, "O": 59.84, "Si": 19.28, "Zn": 7.23}, "how_its_cells_were_made": "The learned potential PET-MAD-S 1.6 cooled 6 melts of about 100 atoms (starting temperature 4100 to 4400 K) at 110 to 120 K/ps, with its pressure corrected to DFT's, to 45% of their starting temperature, and then to 300 K in a few ps. VASP, in r²SCAN+rVV10 without spin, then relaxed each glass's atoms and volume at 0 K. Springs kept the hot anions from pairing. So fast a quench leaves more disorder than a real glass has, and the composition may really crystallise or unmix.", "cell": "Number 2 of 6. One cell's values scatter about the glass's.", "atoms_in_the_cell": {"B": 8, "K": 6, "O": 60, "Si": 19, "Zn": 7}, "structure": {"method": "A learned potential's quench, last relaxed in r²SCAN+rVV10 by our DFT code.", "cubic_cell_side_angstrom": 11.744, "positions_angstrom": {"B": [[3.95, 9.42, 7.52], [0.39, 7.98, 3.82], [8.14, 2.6, 3.19], [4.49, 3.71, 7.87], [11.45, 11.41, 6.41], [7.32, 6.66, 3.11], [9.23, 4.82, 2.91], [5.9, 3.41, 2.72]], "K": [[6.96, 0.96, 8.64], [11.05, 2.32, 2.06], [5.0, 1.87, 11.13], [3.32, 7.04, 9.55], [10.73, 9.58, 0.52], [4.93, 1.85, 5.44]], "O": [[3.51, 9.53, 6.25], [0.54, 11.71, 2.73], [3.55, 9.44, 10.95], [1.13, 7.3, 2.85], [5.91, 0.46, 2.48], [1.99, 10.15, 1.24], [3.24, 8.5, 3.83], [11.42, 0.95, 6.91], [3.45, 5.99, 3.07], [8.16, 10.43, 3.95], [7.21, 7.27, 7.18], [8.99, 5.6, 6.03], [3.18, 7.83, 1.25], [8.51, 6.0, 2.9], [6.4, 9.08, 5.48], [11.0, 3.86, 10.33], [9.02, 11.48, 1.07], [7.35, 8.03, 3.18], [8.84, 8.16, 5.31], [10.25, 1.55, 11.37], [9.82, 7.42, 7.66], [0.67, 1.69, 9.85], [8.73, 11.52, 10.16], [4.35, 10.88, 4.15], [6.85, 2.83, 3.58], [3.25, 10.02, 8.51], [4.57, 10.08, 1.6], [10.45, 6.43, 10.1], [8.81, 1.47, 3.46], [8.59, 4.77, 11.1], [1.81, 10.55, 4.65], [11.05, 11.35, 5.01], [5.36, 11.17, 9.89], [2.9, 0.22, 10.26], [4.68, 5.75, 5.39], [0.47, 7.83, 8.61], [6.14, 6.01, 3.24], [9.38, 4.74, 8.49], [11.63, 9.22, 3.44], [6.0, 3.6, 1.42], [8.71, 3.62, 2.37], [10.49, 4.74, 3.36], [3.22, 0.49, 2.25], [4.68, 5.13, 8.1], [4.78, 3.82, 3.48], [9.96, 1.99, 8.79], [0.04, 10.3, 7.01], [3.58, 3.74, 6.71], [0.17, 7.42, 5.03], [5.02, 2.66, 8.41], [9.92, 3.15, 6.44], [5.07, 8.67, 7.79], [10.19, 9.03, 9.67], [0.55, 10.79, 10.42], [7.63, 1.72, 11.61], [8.8, 0.78, 6.68], [11.45, 5.25, 6.67], [2.64, 6.44, 6.94], [1.31, 0.88, 0.46], [7.47, 9.86, 7.75]], "Si": [[10.91, 2.26, 10.07], [10.0, 1.7, 7.19], [10.65, 7.63, 9.04], [0.36, 10.67, 3.98], [2.75, 7.39, 2.76], [3.26, 9.83, 4.73], [4.59, 11.37, 2.6], [9.78, 4.93, 10.07], [1.32, 0.42, 10.61], [3.89, 10.7, 9.89], [9.97, 4.66, 7.0], [3.36, 9.37, 0.79], [3.8, 5.38, 6.72], [8.69, 7.13, 6.56], [6.54, 8.76, 7.09], [1.8, 11.7, 1.68], [7.69, 8.98, 4.46], [4.76, 5.41, 3.82], [8.83, 0.65, 11.48]], "Zn": [[7.7, 11.66, 2.34], [7.65, 3.55, 0.41], [0.29, 9.91, 8.81], [8.64, 10.02, 9.15], [0.83, 6.9, 6.93], [11.1, 5.7, 4.78], [8.93, 0.15, 4.93]]}}, "density": {"method": "The volume that VASP's r²SCAN+rVV10 gave after the learned potential's quench.", "known_error": "It was 4% from the measured density (root mean square) in 45 oxide glasses and dense films.", "caution": "Some of these results are doubtful; see the notes after them.", "g_per_cm3": 2.33, "notes_on_the_results": {"caution": ["In this cell, 9.8% of the volume lies over 2.2 Å from any atom, where another cell of this glass has 3%. Such holes can put the density, the conductivity and the dielectric constants far under a dense film's."]}}, "thermal_conductivity": {"method": "Calculated by the harmonic theory of Allen and Feldman, in r²SCAN+rVV10 without spin, by our plane-wave PAW DFT code. That relaxed the cell's atoms again at its volume, to 0.003 eV/Å, and found its force constants by perturbation theory, at 500 eV and Γ. They were interpolated to 4×4×4 wavevectors, with the long-ranged forces of the Born charges. A mode's diffusivity sums its couplings to the others by the heat flux, and we gave that sum's delta function a Gaussian's standard deviation of 1.4 meV, which is four spacings of the lower half of the modes. The modes have Bose–Einstein statistics, and the structure is frozen at every temperature. Anharmonicity, the long free paths of sound waves, any electrons' heat and a film's interfaces are left out.", "known_error": "It usually reads low, and it failed its check on films. For about 55 bulk oxide glasses at room temperature, it gave a median 0.8 of the measured value, and 0.65 to 1.1 for eight in ten. About a quarter of those were measured as diffusivities, which we multiplied by our own heat capacities. For 19 oxide and nitride films the median was 0.8 too, but that range was 0.5 to 1.6, and it predicted the changes between one laboratory's films no better than assuming none. In–Zn and In–Ga–Zn oxides read 0.45 to 0.75, and no oxide of Hf or Zr could be checked. Other temperatures are nearly unchecked, and the cold values can be much lower still, as Si₃N₄'s was at 100 K.", "at_300_k_w_per_m_k": 0.497, "along_x_y_and_z_at_300_k_w_per_m_k": [0.412, 0.494, 0.585], "by_temperature_w_per_m_k": {"100 K": 0.306, "150 K": 0.381, "200 K": 0.432, "250 K": 0.469, "300 K": 0.497, "400 K": 0.538, "500 K": 0.564, "600 K": 0.582}}, "dielectric_response": {"method": "Perturbation theory in r²SCAN+rVV10 by our DFT code, on a shifted 2×2×2 mesh, with the ions' part from the harmonic modes at Γ. One soft mode can dominate that part in a cell.", "known_error": "These weren't themselves checked against measurements. In 356 oxide cells both constants were a median 2% above those of a method in VASP, whose static constant erred by about 25% against measured oxides. That one was 1.6 to 1.8 times too high for five of nine films with much La or Zr, and only 0.4 to 0.6 of the four highest measured constants, those of Nb₂O₅, SrTa₂O₆, LaLuO₃ and a bismuth borate.", "electronic_dielectric_constant": 2.16, "static_dielectric_constant": 5.21, "mean_born_charges_e": {"B": 2.08, "K": 1.17, "O": -1.57, "Si": 3.02, "Zn": 1.9}}, "run_times": ["r²SCAN+rVV10 relaxation, perturbation theory with a field and Allen–Feldman sums in our DFT code (100 atoms): 563 s on 16 vCPUs (AMD EPYC)."]}